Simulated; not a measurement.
{"formula": "Ba5Zn4Ga", "space_group": "P4/mmm", "property": "plasma frequency and Fermi velocity", "method": {"name": "r²SCAN", "program": "The DFT code and BoltzTraP2 26.3.1", "known_error": "In our tests on 28 metals, its plasma frequencies missed the measured ones by 13% in the median and were mostly too high, most of all in the magnets Fe and FeSn, at 1.7 and 2.6 times the measured."}, "notes": ["BoltzTraP2 interpolated the bands from 180 irreducible k-points. The sums over the Fermi surface are at 300 K, without spin–orbit coupling. The plasma frequency is Drude's, unscreened. All electrons are taken to have one mean free path λ, which isn't calculated. Correlations that make electrons heavier are left out."], "structure": {"cell": {"a": 4.072, "c": 20.402}, "sites": [["Ba", "1a", 0, 0, 0], ["Ba", "2g", 0, 0, 0.2002], ["Ba", "2g", 0, 0, 0.4014], ["Zn", "2h", 0.5, 0.5, 0.0985], ["Zn", "2h", 0.5, 0.5, 0.2996], ["Ga", "1d", 0.5, 0.5, 0.5]], "relaxed_in": "r²SCAN", "starting_structure": "a calculated one from the Alexandria database"}, "values": {"plasma_frequency_eV": 4.04, "rms_fermi_velocity_1e5_m_per_s": 5.74, "resistivity_times_mean_free_path_1e-16_ohm_m2": 17.9, "lowest_plasma_frequency_eV": 3.46, "highest_plasma_frequency_eV": 4.29, "resistivity_times_mean_free_path_along_best_axis_1e-16_ohm_m2": 15.3, "resistivity_times_mean_free_path_along_worst_axis_1e-16_ohm_m2": 27.1}, "ground_state": {"method": "r²SCAN", "program": "dft", "energy_above_hull_meV_per_atom": 51, "magnetic_order": "none"}, "notes_on_the_results": {"notes": ["The plasma frequency is 4.29 eV in the ab plane and 3.46 along c, with a root mean square of 4.04. On their own k-mesh, these sums have 0.64 states per eV and atom at the Fermi level.", "The resistivity times λ is 15.3 × 10⁻¹⁶ Ω m² in the ab plane and 27.1 along c, with a harmonic mean of 17.9."]}, "run_times": {"this_property": ["r²SCAN single point with band energies (10 atoms, 128 k-points, bands at 40 k-points): 26 s on 4 vCPUs (Intel Xeon).", "r²SCAN single point with band energies, 4 runs (10 atoms, 128 k-points): from 11 s (bands at 84 k-points) to 19 s (bands at 320 k-points) on 16 vCPUs (AMD EPYC), summing to 63 s.", "BoltzTraP2, band interpolation and Boltzmann transport, 3 runs (10 atoms, 12 bands): from 6 s (40 irreducible k-points) to 7 s (180 irreducible k-points) on 4 vCPUs (AMD EPYC), summing to 20 s.", "Together these used 20 vCPU-minutes."]}}